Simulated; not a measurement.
{"formula": "MgHgO2", "space_group": "R-3m", "property": "point defect", "of": {"defect": "interstitial H"}, "method": {"name": "HSE06 supercell at one k-point, with the atoms held where r²SCAN left them after a search in PBEsol, and corrected for its size", "program": "VASP 6.6.1, with our DFT code for the band gap and the permittivities, and pydefect 0.10.1 for the correction", "known_error": "This sort of defect wasn't checked systematically, but donors' levels deeper than 0.1 eV were 0.3 eV from measured ones on average, and anion vacancies' 0.5 eV."}, "notes": ["Charges from +1 to −1 were calculated, in a supercell of 64 atoms whose images lie 9.5 Å apart. There, at one mean-value k-point, away from Γ, VASP relaxed ten defect structures with PBEsol, and then, with r²SCAN, the best at each charge that the defect held. A relaxation stops, often at its first step in the second functional, once it is predicted to gain under 4 meV more in the first or 8 meV in the second, and that gain is counted. One that runs out of steps may have up to 50 meV left. The size correction (after Kumagai and Oba) uses a static permittivity of 7.3 to 9.9 by axis.", "Only its likeliest places were calculated, so a lower one may have been missed. Only the nearest neighbours are listed, so longer bonds may be left out.", "The remaining notes are on the crystal's structure and ground state.", "The gap in r²SCAN is typically 20 to 30% too narrow, by our tests.", "With spin–orbit coupling a gap in r²SCAN is usually too narrow, so it needn't be nearer the real one than the gap without."], "caution": "Some of these results are doubtful; see the notes after them.", "structure": {"cell": {"a": 3.199, "c": 18.042}, "sites": [["Mg", "3a", 0, 0, 0], ["Hg", "3b", 0, 0, 0.5], ["O", "6c", 0, 0, 0.3905]], "relaxed_in": "r²SCAN", "starting_structure": "a calculated one, made by putting other elements into a structure from the Materials Project or the Crystallography Open Database and relaxing it with the learned potential PET-OMat"}, "values": {"host_band_gap_eV": 3.21, "stable_charges": [1, 0], "further_charges_may_be_stable": true, "transition_levels": [{"charges": "+1/0", "above_valence_band_eV": null, "below_conduction_band_eV": null}]}, "ground_state": {"method": "r²SCAN", "program": "our DFT code", "energy_above_hull_meV_per_atom": 0, "magnetic_order": "none"}, "notes_on_the_results": {"notes": ["VASP then ran HSE06 on four of the defect's structures and on the perfect cell, with the atoms held. Those are the states that were stable in r²SCAN or might become so, and the hybrid hasn't tested any other charge. The valence-band top is the perfect cell's highest level, moved by r²SCAN's step from its k-point to the true top, and the gap of 3.2 eV is HSE06's by our DFT code. These values leave out spin–orbit coupling, which narrows the ground state's gap by 0.13 eV.", "As the Fermi level rises through the gap, the defect's charge goes from +1 to 0. (+1/0) isn't settled: at a charge of 0, the study in r²SCAN, with self-interaction taken out, traps its electron, and the hybrid binds it less than that study does, and by under 0.6 eV if at all, on a structure from that study. It isn't known whether the defect can turn negative.", "Counting from the valence-band top, the study from r²SCAN's energies, in the same gap, has (+1/0) at 2.30 eV. That study's energy at a charge of 0 isn't plain r²SCAN's, whose self-interaction tends to spread a carrier. The trapped electron's energy is taken from its orbital, as calculated in the same structure without that carrier. Not all of that study's levels are settled.", "At a charge of +1, it has 1 O at 1.01 Å.", "With self-interaction taken out, the study in r²SCAN traps an electron 0.91 eV from the conduction-band bottom, at a charge of 0. Methods can differ by half an eV or more on such a carrier, even on one structure.", "In r²SCAN the lowest state at a charge of −1 came from the proton's own structure, and lies 0.57 eV below the best from the other starting structures. From +1 to that state the H stays bonded to O, and one Hg–O bond lengthens from 2.04 to 2.44 Å.", "These further numbers aren't settled. A state at a charge of 0 isn't counted, since a carrier is bound less than in r²SCAN with its self-interaction taken out. If it is counted, then by HSE06's own states, at +1, 0 and −1, (+1/0) lies 0.43 eV below the conduction-band bottom.", "No starting structure put a second electron into the first one's distortion, so a state with two may lie lower than any here, which would deepen its level or add one.", "HSE06 often makes so wide a gap too narrow, by a few tenths of an eV or, in the widest, by over 2 eV, so levels may lie further from one edge or both than is given, and one just inside the true gap may be missed."]}, "run_times": {"this_property": ["Our DFT code, r²SCAN single point (4 atoms, 196 k-points): 3 s on 4 vCPUs (AMD EPYC 9R45).", "Our DFT code, HSE06 single point with band energies (4 atoms, 196 k-points, bands at 3 k-points): 15 s on 16 vCPUs (Intel Xeon).", "Our DFT code, r²SCAN single point with band energies (4 atoms, 432 k-points, bands at 4 k-points): 4 s on 4 vCPUs (Intel Xeon 6975P-C).", "Our DFT code, r²SCAN DFPT Γ-point phonons, permittivity and Born charges with their ground state (4 atoms, 338 k-points, further k-points of its own for the field's response): 25 s on 4 vCPUs (Intel Xeon 6975P-C).", "pydefect, finite-size charge corrections, 19 runs: 3 to 4 s each on 4 vCPUs (AMD EPYC), summing to 58 s.", "Its runs, timed or not, include those on the perfect crystal, and the semilocal search for the defect's structures."]}}